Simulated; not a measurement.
{"formula": "Y10Sn3Sb3", "space_group": "P-62m", "property": "surface energy and work function", "of": {"face": "(1 0 -1 1)", "terminations": ["half a plane of Y, with Sb at 0.72 Å beneath it as cut", "half a plane of Y, with Sn at 0.74 Å beneath it as cut"]}, "method": {"name": "r²SCAN on a slab", "program": "dft", "known_error": "In our r²SCAN tests, work functions were 0.2 eV too low on average and up to 0.7 (37 faces of 16 crystals), and five elements' mean surface energies within 21% of measurement; compounds' are untested."}, "notes": ["The surface stress is rough: in our test on one face of a metal, it went from 0.8 to 1.9 N/m with the mesh and the thickness.", "The cut leaves half of one plane on each side, and a face that ends in a whole plane can have very different values.", "The slab's two sides differ, so its energy and stress are their means, and any pair of numbers is in the order of the terminations.", "The slab is bare and stoichiometric. A learned potential (PET-OMat) chose its cut and starting positions, from which r²SCAN relaxed it, with its middle held. A reconstruction may have been missed, and no other thickness was tried.", "The values leave out spin–orbit coupling."], "caution": "The crystal's structure or ground state is in some doubt; see the notes after the results.", "structure": {"cell": {"a": 8.96, "c": 6.474}, "sites": [["Y", "3f", 0.2431, 0, 0], ["Y", "3g", 0.7559, 0, 0.5], ["Y", "4h", "1/3", "2/3", 0.2505], ["Sn", "3f", 0.6088, 0, 0], ["Sb", "3g", 0.3898, 0, 0.5]], "relaxed_in": "r²SCAN", "starting_structure": "a calculated one from the Alexandria database", "slab": {"atoms": 48, "thickness_A": 14.9, "surface_cell": {"a": 8.96, "b": 11.05, "gamma": 66.1}}}, "values": {"mean_surface_energy_J_per_m2": 1.18, "work_function_eV": [3.15, 3.19], "mean_tensile_surface_stress_averaged_over_directions_N_per_m": 1.1, "outer_atoms_move_out_from_slab_middle_A": [{"Y": -0.33}, {"Y": -0.32}]}, "ground_state": {"method": "r²SCAN", "program": "dft", "energy_above_hull_meV_per_atom": 0, "magnetic_order": "none", "kind_of_order_is_decided_in_this_method": false}, "notes_on_the_results": {"notes": ["The cut breaks 19.9 Y–Y (3.23 to 3.90 Å), 8.8 Y–Sb (3.06 to 3.49 Å) and 8.8 Y–Sn (3.07 to 3.50 Å) bonds per nm², for the two new faces together.", "Another cut of this face gives 1.13 J/m², as the mean of its two sides.", "Another cut of this face gives 1.12 J/m².", "The remaining notes are on the crystal's structure and ground state.", "The magnetic order is undecided, since the lowest states are too close to rank with confidence."]}, "run_times": {"this_property": ["The learned potential PET-OMat, first guess at the structure, which DFT may not use (16 atoms): 7 s on 4 vCPUs (Intel Xeon).", "The learned potential PET-OMat, screening and relaxations of candidate slabs, 3 runs (at most 112 atoms): from 67 s (1 face) to 1.9 min (12 faces) on 16 vCPUs, summing to 4.6 min.", "r²SCAN relaxation in a fixed cell (32 atoms, 25 k-points, cell with vacuum, 5 steps): 5 s on one H100 GPU.", "r²SCAN relaxation in a fixed cell, 5 runs (cell with vacuum): from 57 s (32 atoms, 30 k-points, 4 steps) to 8.1 min (96 atoms, 10 k-points, 5 steps) on 16 vCPUs, summing to 22 min.", "r²SCAN single point, 4 runs: from 93 s (16 atoms, 539 k-points) to 9.1 min (32 atoms, 308 k-points) on 4 vCPUs, summing to 17 min.", "r²SCAN single point, 7 runs: from 2.1 min (32 atoms, 63 k-points, cell with vacuum) to 8.3 min (96 atoms, 21 k-points, cell with vacuum) on 16 vCPUs, summing to 29 min.", "Together these used 16 vCPU-hours and 5 s of an H100.", "These runs were for 6 cuts of its faces together."]}}